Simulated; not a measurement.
{"formula": "SrMg14VO16", "space_group": "Pmmm", "property": "lattice thermal conductivity", "of": {"temperature_K": 300}, "method": {"name": "the phonons' Boltzmann equation with three-phonon, four-phonon and isotope scattering but none by spins, and wave-like tunnelling between branches, on forces from r²SCAN+U", "program": "The DFT code, phono3py 4.13 and FourPhonon 1.3, with our own scripts for the force constants", "known_error": "Our test against measurement left out runs that failed such a check."}, "notes": ["Sr and Mg are ordered here on sites with like surroundings, over which a real sample may mix them at random. The conductivity is the ordered model's. Scattering by disorder is left out, so the disordered alloy's may be several times lower, above all where it mixes unlike masses.", "The forces are those of the antiferromagnetic state that was calculated, at 0 K. Heat that the spins carry is left out, and so is their scattering of phonons. That scattering would lower the lattice's part, above all where the spins are disordered. In our test at 300 K, MnF₂, MnO and MnTe, and NiO and Fe₂O₃ with a U, came out at 0.7 to 1.4 times their measured conductivities, but Cr₂O₃ at 3.4 times.", "An element's sites are numbered in the order in which the structure lists them.", "Wavevectors q are in the reciprocal axes of the conventional cell.", "The remaining notes are on the crystal's structure and ground state.", "In our tests on oxides, the gap in r²SCAN with a U missed measured ones by 0.5 eV on average, and was about as often too wide as too narrow.", "r²SCAN+U can choose the wrong magnetic order, or give one to a crystal that really has none."], "caution": "Some of these results are doubtful; see the notes after them.", "values": {"conductivity_W_per_m_K": null}, "structure": {"cell": {"a": 4.341, "b": 8.545, "c": 8.62}, "sites": [["Sr", "1a", 0, 0, 0], ["Mg", "1e", 0, 0.5, 0], ["Mg", "1g", 0, 0.5, 0.5], ["Mg", "2o", 0.5, 0.2595, 0], ["Mg", "2p", 0.5, 0.2517, 0.5], ["Mg", "2s", 0.5, 0, 0.2583], ["Mg", "2t", 0.5, 0.5, 0.2514], ["Mg", "4u", 0, 0.2556, 0.255], ["V", "1c", 0, 0, 0.5], ["O", "1b", 0.5, 0, 0], ["O", "1d", 0.5, 0, 0.5], ["O", "1f", 0.5, 0.5, 0], ["O", "1h", 0.5, 0.5, 0.5], ["O", "2m", 0, 0.2725, 0], ["O", "2n", 0, 0.2569, 0.5], ["O", "2q", 0, 0, 0.2655], ["O", "2r", 0, 0.5, 0.2548], ["O", "4v", 0.5, 0.25, 0.2507]], "relaxed_in": "r²SCAN+U (U = 1 eV on V)", "starting_structure": "a calculated one from the Materials Project"}, "ground_state": {"method": "r²SCAN+U", "program": "dft", "energy_above_hull_meV_per_atom": 112, "magnetic_order": "antiferromagnetic"}, "notes_on_the_results": {"notes": ["The conductivity isn't settled, since the mesh of phonons is too coarse for it.", "The solution itself came to 3.47 W/(m K), as a mean over directions. That and the figures below may be far off, and count as no values. The force constants were fitted to the forces in 22 randomly displaced supercells, with Born charges found by perturbation theory with PBEsol+U, on the crystal as relaxed in that, with a U of 2.4 eV on V.", "By direction, the solution came to 2.76 W/(m K) along a, 3.74 along b and 3.89 along c. These values by direction aren't settled, since the mesh of phonons is too coarse for them.", "The heat capacity is 3.20 MJ/(m³ K). In displacements as large as classical thermal motion's, the cubic forces are 13% of the harmonic ones. The strongest bonds set that figure, which says little of a loosely held atom. Over all the modes, most of which carry little heat, the phonons' widths are on average 7.6% of their frequencies. Four-phonon collisions make 11% of the scattering of those that carry the heat.", "Half of the heat is carried by phonons below 93 cm⁻¹, and nine tenths below 383, in a spectrum that reaches 809. Half is carried by free paths of over 18 nm, in modes that hold 0.15% of the heat capacity. Half is carried by phonons that are faster than 5.4 km/s, and half by those that live longer than 2.7 ps. These medians follow whichever modes still carry the heat, so more scattering can raise them.", "By frequency, in steps of 50 cm⁻¹ from zero, the shares of the heat are 36, 15, 13, 8, 6, 6, 4, 3, 3 and 2%, with 3% above 500. By branch, counted from the lowest at each wavevector, the first 6 carry 1, 48, 2, 1, 12 and 2%, and the other 90 together 34%.", "These are the 8 modes with the largest shares of the heat on this mesh of 225 wavevectors, each with its number of equivalent wavevectors, its frequency, speed and lifetime, and their joint share: branch 2 at q = (0, 0, 1/5), ×2, 43 cm⁻¹, 5.4 km/s, 74 ps, 18.8%; branch 2 at q = (0, 1/5, 0), ×2, 44 cm⁻¹, 5.5 km/s, 59 ps, 15.8%; branch 2 at q = (0, 1/5, 1/5), ×4, 62 cm⁻¹, 5.4 km/s, 18 ps, 8.0%; branch 5 at q = (1/9, 1/5, 1/5), ×8, 126 cm⁻¹, 8.7 km/s, 1.5 ps, 3.1%; branch 5 at q = (1/9, 1/5, 0), ×4, 103 cm⁻¹, 8.6 km/s, 2.4 ps, 2.7%; branch 5 at q = (1/9, 0, 0), ×2, 71 cm⁻¹, 7.9 km/s, 2.8 ps, 1.7%; branch 2 at q = (0, 0, 2/5), ×2, 82 cm⁻¹, 4.5 km/s, 13 ps, 1.6%; branch 5 at q = (1/9, 0, 1/5), ×4, 102 cm⁻¹, 8.5 km/s, 1.1 ps, 1.2%. The modes nearest Γ also stand for the longer waves that the mesh misses, so their shares, and those of the lowest frequencies, depend on the mesh.", "It would be 18% higher without four-phonon scattering, 1% higher with one isotope of each element, and 1% lower by relaxation times, which treat every collision as resisting the flow. Tunnelling between modes gives 31% of it, or 1.1 W/(m K), which is left out of the shares of the heat above. Our own correction for the longest sound waves, which phono3py's mesh samples poorly, gives 13% of the conductivity. In grains of 100 nm, whose walls scatter every phonon, it is 2.59 W/(m K), or 75% as much. That includes 1.1 W/(m K) of tunnelling, which was calculated again with the walls' scattering added to the modes' widths. Of the heat in those grains, tunnelling aside, half is carried below 179 cm⁻¹ and nine tenths below 443, and the lowest three branches carry 25%. Tunnelling isn't calculated again for the mean values without four-phonon scattering and with one isotope of each element, but is held at 1.1 W/(m K).", "By the fitted force constants, the lowest optical mode at Γ is 42 cm⁻¹, moving the atoms mostly along b, with 52% of its kinetic energy on O (42% on O1), 32% on Sr and 14% on Mg; and the lowest mode of the waves that double the cell, at q = (0, 0, 1/2), is 39 cm⁻¹, moving the atoms mostly along b, with 43% of its kinetic energy on Sr, 39% on O (29% on O1) and 18% on Mg. Under 40 cm⁻¹ the fit can be off by tens of cm⁻¹, and can hide a weak instability. A mode can be low because its atoms are heavy, so these shares needn't show which atom is held most loosely.", "At 300 K its phonons are strongly damped. Heat then also shifts their frequencies, which is left out, and can change the value by a third or more. This cell is nearly made up of copies of a smaller one, whose branches it folds together, so tunnelling's share isn't settled. In our test, on structures that a learned potential relaxed and with its forces, practically pure MgO, Si and AlN in cells of 16 to 64 atoms got 11 to 25% less conductivity than in their own cells, and up to 22% of it counted as tunnelling, against under 1%.", "A separate calculation of its harmonic spectrum, by frozen waves, found no imaginary mode at its own wavevectors.", "The remaining notes are on the crystal's structure and ground state.", "The lowest calculated mixture of competing phases rests on the fitted energy of V, with which that metal's compounds are usually off by 0.1 eV for each of its atoms, and seldom by over 0.3. Alloys and other metal-rich compounds of V are left out in r²SCAN+U, and one of them might lower the mixture."]}, "run_times": {"this_property": ["Drawing of randomly displaced supercells: 6 s on 4 vCPUs (Intel Xeon).", "r²SCAN+U single point, 26 runs (spin-polarised): from 48 s (192 atoms, 4 k-points) to 10 min (320 atoms, 9 k-points) on 16 vCPUs, summing to 89 min.", "PBEsol+U single point, 2 runs (64 atoms, spin-polarised): 24 s (3×3×3 k-mesh) and 39 s (81 k-points) on 16 vCPUs (Intel Xeon).", "PBEsol+U relaxation (64 atoms, 3×3×3 k-mesh, spin-polarised, 5 steps): 21 s on 16 vCPUs (AMD EPYC).", "PBEsol+U single point with band energies, 2 runs (64 atoms, 81 k-points, spin-polarised): 35 s (bands at 8 k-points) and 51 s (bands at 33 k-points) on 16 vCPUs (AMD EPYC).", "PBEsol+U DFPT permittivity and Born charges with their ground state (64 atoms, 45 k-points, further k-points of its own for the field's response, spin-polarised): 5.3 min on 16 vCPUs (AMD EPYC).", "phono3py and FourPhonon, phonon Boltzmann transport with three-phonon scattering and randomly sampled four-phonon processes, after a fit of force constants to given forces (32 atoms, 225 three-phonon q-points): 6.8 min on 16 vCPUs (AMD EPYC).", "Together these used 28 vCPU-hours."]}}